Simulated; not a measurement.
{"material": "Sr₀.₅Pb₀.₅TiO₃/SrTiO₃ on Sr₀.₅Pb₀.₅TiO₃(001)", "family": "junctions of perovskite oxides", "design": {"substrate": "Sr0.5Pb0.5TiO3", "face": "001", "first": "Sr0.5Pb0.5TiO3", "second": "SrTiO3"}, "junction": "Sr₀.₅Pb₀.₅TiO₃/SrTiO₃ on Sr₀.₅Pb₀.₅TiO₃(001)", "structure": "perovskite", "substrate": "Sr₀.₅Pb₀.₅TiO₃", "face": "(001)", "method": {"program": "dft", "version": "0.2.0 for most permittivities and relaxations of superlattices", "settings": "PAW at 520 eV. Each layer is relaxed in r²SCAN as a strained bulk crystal. Its band edges are those of a dielectric-dependent hybrid, which is PBE0 with its share of exact exchange set once to the inverse of the layer's electronic permittivity in r²SCAN. r²SCAN adds the shifts from a finer k-mesh and from spin–orbit coupling. The potentials at the atoms of an r²SCAN superlattice line up the two layers, whose middles are held while the interfaces relax, and the barriers are the mean of its two interfaces'."}, "check_against_measurements": {"summary": "The barrier for holes was compared with five measured junctions (Schafranek et al., 2011; Treske et al., 2015; Baniecki et al., 2017; Kim et al., 2019; Hoffmann et al., 2026), which are too few for a verdict. Two of the five are photoemission values that their authors think 0.3 and 0.4 eV too small, and two more junctions were left out since laboratories disagree. Its mean error was 0.58 eV in a value, more than the measured values' mean size of 0.34 eV, and 0.43 eV in a change between two junctions, which beats predicting no change (0.73 eV) only through one of the five. Two barriers calculated as 1.1 eV were measured as 0.16 and 0.30 eV, and one calculated as −0.54 eV as 0.15 eV. HSE06, which hadn't been chosen beforehand, did better on the same five, with 0.37 eV in a value and 0.16 eV in a change. The barrier for electrons did worse than predicting no change, with a mean error of 1.2 eV on six junctions, whose values were derived from valence offsets and gaps, or from tunnelling fits that their authors call underestimates (Kim et al., 2017 and 2019; Cho et al., 2021). Alloys and the gaps are unchecked.", "properties": {"barrier for holes": {"bar": "missed, with too few cases, an error in a change of 0.43 eV, against a bar of 0.35 and 0.73 for predicting no change, and an error in a value of 0.58 eV, against a bar of 0.17", "least_change_taken_as_resolved": "0.75 eV"}}, "failed": {"barrier for electrons": "an error in a change of 0.83 eV, against a bar of 0.13 and 0.27 for predicting no change"}}, "warnings": "An alloy is one small ordered cell, the interfaces are undoped, and the atoms don't vibrate. Whether a layer could be grown, or would relax its strain, separate or take another structure, is untested. Each bulk layer keeps a centre of inversion, so a ferroelectric is calculated unpolarised. The superlattice's free planes can polarise. In five junctions with a titanate, barring their moves in the plane changed the r²SCAN line-up by up to 0.05 eV. Relaxed in the DFT code's r²SCAN, eleven alloys' lattice constants lay from 0.1% below to 0.8% above the interpolated ones, so an alloy's strains can be out by that much. Two B cations in equal amounts are in rock-salt order, whose gap may be far from a random alloy's. The layers share an AO plane at one interface and a BO₂ plane at the other, and the barriers are the mean of the two. Those planes leave no charge even where the cations' valences differ, so any electron gas is left out.", "definitions": "The barrier for electrons is the second layer's conduction edge less the first's, and that for holes is the first's valence edge less the second's. Of the four methods, the last is the result, and the only one that the check against measurements speaks of. The substrate only sets the lattice in the plane. Strain is positive under tension, against a lattice that in an alloy is interpolated linearly between calculated ones.", "barriers_from_the_first_layer_into_the_second_eV": {"r²SCAN": {"electrons": -0.02, "holes": 0.503}, "HSE06": {"electrons": -0.036, "holes": 0.787}, "dielectric-dependent hybrid": {"electrons": 0.044, "holes": 0.81}, "that hybrid with spin–orbit coupling": {"electrons": 0.061, "holes": 0.818}}, "calculated_alignment": "between straddling and staggered, as one barrier is under 0.1 eV", "layers": [{"material": "Sr₀.₅Pb₀.₅TiO₃", "is_an_ordered_model_of_an_alloy": true, "strains_along_the_cell_vectors_in_the_plane_percent": [0.0, 0.0], "principal_strains_in_the_plane_percent": [0.0, 0.0], "strain_along_the_growth_percent": 0.0, "mean_bonds_A": {"Ti–O": 1.962}, "mean_B_O_B_angles_degrees": {"in the plane": 175.0, "across the plane": 173.2}, "electronic_permittivity_r2scan": 6.53, "share_of_exact_exchange": 0.153, "orbitals_of_the_edges_r2scan": {"valence": {"O 2p": 0.737, "Pb 6s": 0.262}, "conduction": {"Ti 3d": 0.999}}, "gap_eV": {"r²SCAN": 1.815, "HSE06": 2.624, "dielectric-dependent hybrid": 2.596, "that hybrid with spin–orbit coupling": 2.56}, "structure_before_relaxing_A": {"symbols": ["O", "O", "O", "O", "O", "O", "O", "O", "O", "O", "O", "O", "Ti", "Ti", "Ti", "Ti", "Sr", "Pb", "Sr", "Pb"], "cell": [[5.544, 0.0, 0.0], [0.0, 5.544, 0.0], [0.0, 0.0, 7.84]], "positions": [[1.2474, 1.5246, -0.19601], [4.0194, 1.2474, 0.19601], [1.5246, 4.2966, -0.19601], [4.2966, 4.0194, 0.19601], [0.277186, 0.0, 1.96], [2.494814, 2.772, 1.96], [1.2474, 1.5246, 4.11601], [4.0194, 1.2474, 3.72399], [1.5246, 4.2966, 4.11601], [4.2966, 4.0194, 3.72399], [-0.277186, 0.0, 5.88], [3.049186, 2.772, 5.88], [0.0, 0.0, 0.0], [2.772, 2.772, 0.0], [0.0, 0.0, 3.92], [2.772, 2.772, 3.92], [2.772, 0.0, 1.96], [0.0, 2.772, 1.96], [2.772, 0.0, 5.88], [0.0, 2.772, 5.88]]}, "structure_after_relaxing_A": {"symbols": ["O", "O", "O", "O", "O", "O", "O", "O", "O", "O", "O", "O", "Ti", "Ti", "Ti", "Ti", "Sr", "Pb", "Sr", "Pb"], "cell": [[5.544, 0.0, 0.0], [0.0, 5.544, 0.0], [0.0, 0.0, 7.840378]], "positions": [[1.400156, 1.372017, 7.755066], [4.14113, 1.369316, 0.080047], [1.40287, 4.174684, 7.760331], [4.143844, 4.171983, 0.085312], [0.116346, 0.003936, 1.960094], [2.656643, 2.768425, 1.960094], [1.400156, 1.372017, 4.005501], [4.14113, 1.369316, 3.840142], [1.40287, 4.174684, 4.000236], [4.143844, 4.171983, 3.834877], [5.427654, -0.003936, 5.880283], [2.887357, 2.775575, 5.880283], [-0.0, -0.0, -0.0], [2.772, 2.772, -0.0], [-0.0, -0.0, 3.920189], [2.772, 2.772, 3.920189], [2.771118, -7.6e-05, 1.960094], [-0.005456, 2.771498, 1.960094], [2.772882, 7.6e-05, 5.880283], [0.005456, 2.772502, 5.880283]]}}, {"material": "SrTiO₃", "is_an_ordered_model_of_an_alloy": false, "strains_along_the_cell_vectors_in_the_plane_percent": [0.36, 0.36], "principal_strains_in_the_plane_percent": [0.36, 0.36], "strain_along_the_growth_percent": -0.29, "mean_bonds_A": {"Ti–O": 1.959}, "mean_B_O_B_angles_degrees": {"in the plane": 174.8, "across the plane": 172.5}, "electronic_permittivity_r2scan": 5.65, "share_of_exact_exchange": 0.177, "orbitals_of_the_edges_r2scan": {"valence": {"O 2p": 0.995, "Ti 3d": 0.005}, "conduction": {"O 2p": 0.006, "Ti 3d": 0.994}}, "gap_eV": {"r²SCAN": 2.298, "HSE06": 3.375, "dielectric-dependent hybrid": 3.449, "that hybrid with spin–orbit coupling": 3.439}, "structure_before_relaxing_A": {"symbols": ["O", "O", "O", "O", "O", "O", "O", "O", "O", "O", "O", "O", "Ti", "Ti", "Ti", "Ti", "Sr", "Sr", "Sr", "Sr"], "cell": [[5.544, 0.0, 0.0], [0.0, 5.544, 0.0], [0.0, 0.0, 7.795079]], "positions": [[1.2474, 1.5246, -0.19488], [4.0194, 1.2474, 0.19488], [1.5246, 4.2966, -0.19488], [4.2966, 4.0194, 0.19488], [0.277196, 0.0, 1.94877], [2.494804, 2.772, 1.94877], [1.2474, 1.5246, 4.092419], [4.0194, 1.2474, 3.702659], [1.5246, 4.2966, 4.092419], [4.2966, 4.0194, 3.702659], [-0.277196, 0.0, 5.846309], [3.049196, 2.772, 5.846309], [0.0, 0.0, 0.0], [2.772, 2.772, 0.0], [0.0, 0.0, 3.897539], [2.772, 2.772, 3.897539], [2.772, 0.0, 1.94877], [0.0, 2.772, 1.94877], [2.772, 0.0, 5.846309], [0.0, 2.772, 5.846309]]}, "structure_after_relaxing_A": {"symbols": ["O", "O", "O", "O", "O", "O", "O", "O", "O", "O", "O", "O", "Ti", "Ti", "Ti", "Ti", "Sr", "Sr", "Sr", "Sr"], "cell": [[5.544, 0.0, 0.0], [0.0, 5.544, 0.0], [0.0, 0.0, 7.789186]], "positions": [[1.385061, 1.386971, 7.699463], [4.157061, 1.385029, 0.089723], [1.386939, 4.158971, 7.699463], [4.158939, 4.157029, 0.089723], [0.127407, 0.000325, 1.947297], [2.644593, 2.772325, 1.947297], [1.385061, 1.386971, 3.984317], [4.157061, 1.385029, 3.80487], [1.386939, 4.158971, 3.984317], [4.158939, 4.157029, 3.80487], [5.416593, -0.000325, 5.84189], [2.899407, 2.771675, 5.84189], [-0.0, 0.0, -0.0], [2.772, 2.772, -0.0], [0.0, 0.0, 3.894593], [2.772, 2.772, 3.894593], [2.773665, -0.000257, 1.947297], [-0.001665, 2.771743, 1.947297], [2.770335, 0.000257, 5.84189], [0.001665, 2.772257, 5.84189]]}}], "superlattice": {"thicknesses_A": {"Sr₀.₅Pb₀.₅TiO₃": 21.6, "SrTiO₃": 25.3}, "atoms_held": [1, 3, 6, 8, 11, 14, 17, 20, 23, 26, 29, 31, 34, 36, 39, 42, 45, 48, 51, 53, 56, 59, 63, 66, 70, 73, 76, 79, 82, 85, 89, 92, 95, 98, 102, 105, 108, 111, 115, 118], "structure_before_relaxing_A": {"symbols": ["O", "O", "O", "O", "O", "O", "O", "O", "O", "O", "O", "O", "O", "O", "O", "O", "O", "O", "O", "O", "O", "O", "O", "O", "O", "O", "O", "O", "O", "O", "O", "O", "O", "Ti", "Ti", "Ti", "Ti", "Ti", "Ti", "Ti", "Ti", "Ti", "Ti", "Ti", "Sr", "Sr", "Sr", "Pb", "Pb", "Pb", "Sr", "Sr", "Pb", "Pb", "Pb", "O", "O", "O", "O", "O", "O", "O", "O", "O", "O", "O", "O", "O", "O", "O", "O", "O", "O", "O", "O", "O", "O", "O", "O", "O", "O", "O", "O", "O", "O", "O", "O", "O", "O", "O", "O", "O", "O", "O", "Ti", "Ti", "Ti", "Ti", "Ti", "Ti", "Ti", "Ti", "Ti", "Ti", "Ti", "Ti", "Ti", "Sr", "Sr", "Sr", "Sr", "Sr", "Sr", "Sr", "Sr", "Sr", "Sr", "Sr", "Sr", "Sr"], "cell": [[5.544, 0.0, 0.0], [0.0, 5.544, 0.0], [0.0, 0.0, 46.875894]], "positions": [[1.400156, 1.372017, 46.790582], [1.400156, 1.372017, 7.755066], [1.400156, 1.372017, 15.595444], [4.14113, 1.369316, 7.920425], [4.14113, 1.369316, 15.760803], [1.40287, 4.174684, 46.795847], [1.40287, 4.174684, 7.760331], [1.40287, 4.174684, 15.600709], [4.143844, 4.171983, 7.92569], [4.143844, 4.171983, 15.766068], [0.116346, 0.003936, 1.960094], [0.116346, 0.003936, 9.800472], [0.116346, 0.003936, 17.64085], [2.656643, 2.768425, 1.960094], [2.656643, 2.768425, 9.800472], [2.656643, 2.768425, 17.64085], [1.400156, 1.372017, 4.005501], [1.400156, 1.372017, 11.845879], [1.400156, 1.372017, 19.686257], [4.14113, 1.369316, 3.840142], [4.14113, 1.369316, 11.68052], [4.14113, 1.369316, 19.520898], [1.40287, 4.174684, 4.000236], [1.40287, 4.174684, 11.840614], [1.40287, 4.174684, 19.680992], [4.143844, 4.171983, 3.834877], [4.143844, 4.171983, 11.675255], [4.143844, 4.171983, 19.515633], [5.427654, 5.540064, 5.880283], [5.427654, 5.540064, 13.720661], [2.887357, 2.775575, 5.880283], [2.887357, 2.775575, 13.720661], [2.887357, 2.775575, 21.561039], [-0.0, -0.0, 0.0], [-0.0, -0.0, 7.840378], [-0.0, -0.0, 15.680756], [2.772, 2.772, 7.840378], [2.772, 2.772, 15.680756], [-0.0, -0.0, 3.920189], [-0.0, -0.0, 11.760567], [-0.0, -0.0, 19.600945], [2.772, 2.772, 3.920189], [2.772, 2.772, 11.760567], [2.772, 2.772, 19.600945], [2.771118, 5.543924, 1.960094], [2.771118, 5.543924, 9.800472], [2.771118, 5.543924, 17.64085], [5.538544, 2.771498, 1.960094], [5.538544, 2.771498, 9.800472], [5.538544, 2.771498, 17.64085], [2.772882, 7.6e-05, 5.880283], [2.772882, 7.6e-05, 13.720661], [0.005456, 2.772502, 5.880283], [0.005456, 2.772502, 13.720661], [0.005456, 2.772502, 21.561039], [1.385061, 1.386971, 23.418613], [1.385061, 1.386971, 31.207799], [1.385061, 1.386971, 38.996985], [4.157061, 1.385029, 23.598059], [4.157061, 1.385029, 31.387245], [4.157061, 1.385029, 39.176431], [4.157061, 1.385029, 0.089723], [1.386939, 4.158971, 23.418613], [1.386939, 4.158971, 31.207799], [1.386939, 4.158971, 38.996985], [4.158939, 4.157029, 23.598059], [4.158939, 4.157029, 31.387245], [4.158939, 4.157029, 39.176431], [4.158939, 4.157029, 0.089723], [0.127407, 0.000325, 25.455633], [0.127407, 0.000325, 33.244819], [0.127407, 0.000325, 41.034005], [2.644593, 2.772325, 25.455633], [2.644593, 2.772325, 33.244819], [2.644593, 2.772325, 41.034005], [1.385061, 1.386971, 27.492653], [1.385061, 1.386971, 35.281839], [1.385061, 1.386971, 43.071025], [4.157061, 1.385029, 27.313206], [4.157061, 1.385029, 35.102392], [4.157061, 1.385029, 42.891578], [1.386939, 4.158971, 27.492653], [1.386939, 4.158971, 35.281839], [1.386939, 4.158971, 43.071025], [4.158939, 4.157029, 27.313206], [4.158939, 4.157029, 35.102392], [4.158939, 4.157029, 42.891578], [5.416593, 5.543675, 21.56104], [5.416593, 5.543675, 29.350226], [5.416593, 5.543675, 37.139412], [5.416593, 5.543675, 44.928598], [2.899407, 2.771675, 29.350226], [2.899407, 2.771675, 37.139412], [2.899407, 2.771675, 44.928598], [-0.0, -0.0, 23.508336], [-0.0, -0.0, 31.297522], [-0.0, -0.0, 39.086708], [2.772, 2.772, 23.508336], [2.772, 2.772, 31.297522], [2.772, 2.772, 39.086708], [2.772, 2.772, -0.0], [-0.0, -0.0, 27.402929], [-0.0, -0.0, 35.192115], [-0.0, -0.0, 42.981301], [2.772, 2.772, 27.402929], [2.772, 2.772, 35.192115], [2.772, 2.772, 42.981301], [2.773665, 5.543743, 25.455633], [2.773665, 5.543743, 33.244819], [2.773665, 5.543743, 41.034005], [5.542335, 2.771743, 25.455633], [5.542335, 2.771743, 33.244819], [5.542335, 2.771743, 41.034005], [2.770335, 0.000257, 21.56104], [2.770335, 0.000257, 29.350226], [2.770335, 0.000257, 37.139412], [2.770335, 0.000257, 44.928598], [0.001665, 2.772257, 29.350226], [0.001665, 2.772257, 37.139412], [0.001665, 2.772257, 44.928598]]}, "structure_after_relaxing_A": {"symbols": ["O", "O", "O", "O", "O", "O", "O", "O", "O", "O", "O", "O", "O", "O", "O", "O", "O", "O", "O", "O", "O", "O", "O", "O", "O", "O", "O", "O", "O", "O", "O", "O", "O", "Ti", "Ti", "Ti", "Ti", "Ti", "Ti", "Ti", "Ti", "Ti", "Ti", "Ti", "Sr", "Sr", "Sr", "Pb", "Pb", "Pb", "Sr", "Sr", "Pb", "Pb", "Pb", "O", "O", "O", "O", "O", "O", "O", "O", "O", "O", "O", "O", "O", "O", "O", "O", "O", "O", "O", "O", "O", "O", "O", "O", "O", "O", "O", "O", "O", "O", "O", "O", "O", "O", "O", "O", "O", "O", "O", "Ti", "Ti", "Ti", "Ti", "Ti", "Ti", "Ti", "Ti", "Ti", "Ti", "Ti", "Ti", "Ti", "Sr", "Sr", "Sr", "Sr", "Sr", "Sr", "Sr", "Sr", "Sr", "Sr", "Sr", "Sr", "Sr"], "cell": [[5.544, 0.0, 0.0], [0.0, 5.544, 0.0], [0.0, 0.0, 46.875894]], "positions": [[1.393938, 1.377451, 46.772249], [1.400156, 1.372017, 7.755066], [1.399376, 1.37254, 15.593559], [4.14113, 1.369316, 7.920425], [4.140265, 1.368611, 15.760783], [1.391714, 4.164557, 46.774911], [1.40287, 4.174684, 7.760331], [1.403447, 4.175482, 15.598288], [4.143844, 4.171983, 7.92569], [4.144064, 4.171517, 15.765264], [0.119615, 0.003153, 1.959866], [0.116346, 0.003936, 9.800472], [0.118254, 0.002497, 17.638332], [2.653696, 2.769757, 1.959681], [2.656643, 2.768425, 9.800472], [2.654737, 2.768781, 17.638382], [1.400161, 1.372027, 4.006263], [1.400156, 1.372017, 11.845879], [1.404612, 1.367189, 19.684518], [4.140738, 1.369591, 3.836761], [4.14113, 1.369316, 11.68052], [4.144891, 1.371857, 19.51341], [1.402728, 4.17531, 4.002137], [1.40287, 4.174684, 11.840614], [1.400143, 4.170767, 19.681427], [4.143005, 4.172896, 3.832792], [4.143844, 4.171983, 11.675255], [4.140364, 4.175094, 19.51028], [5.427019, 5.540775, 5.880194], [5.427654, 5.540064, 13.720661], [2.887898, 2.775406, 5.880096], [2.887357, 2.775575, 13.720661], [2.892693, 2.772825, 21.555835], [-0.001462, 5.9e-05, -0.002133], [0.0, 0.0, 7.840378], [2e-05, -0.000122, 15.679197], [2.772, 2.772, 7.840378], [2.771519, 2.772086, 15.679275], [0.000538, 0.000168, 3.919453], [0.0, 0.0, 11.760567], [2.3e-05, -0.001029, 19.596943], [2.7702, 2.772534, 3.919227], [2.772, 2.772, 11.760567], [2.773695, 2.770971, 19.597105], [2.771592, 5.544321, 1.956491], [2.771118, 5.543924, 9.800472], [2.770341, 5.543717, 17.638462], [5.530609, 2.771345, 1.96157], [5.538544, 2.771498, 9.800472], [5.537397, 2.77127, 17.638087], [2.773736, 0.000501, 5.879838], [2.772882, 7.6e-05, 13.720661], [0.005832, 2.772483, 5.880382], [0.005456, 2.772502, 13.720661], [0.011589, 2.770335, 21.554817], [1.392624, 1.380005, 23.440297], [1.385061, 1.386971, 31.207799], [1.386554, 1.384914, 38.996136], [4.148988, 1.374447, 23.615705], [4.157061, 1.385029, 31.387245], [4.158473, 1.386681, 39.176469], [4.150461, 1.379432, 0.070469], [1.398687, 4.167997, 23.442447], [1.386939, 4.158971, 31.207799], [1.384833, 4.157049, 38.996755], [4.154906, 4.161566, 23.618033], [4.158939, 4.157029, 31.387245], [4.156715, 4.158732, 39.177001], [4.148027, 4.167242, 0.073098], [0.126133, 0.00034, 25.460125], [0.127407, 0.000325, 33.244819], [0.126007, 0.000569, 41.033848], [2.647504, 2.769864, 25.460278], [2.644593, 2.772325, 33.244819], [2.644294, 2.770942, 41.033692], [1.389697, 1.382301, 27.496418], [1.385061, 1.386971, 35.281839], [1.383846, 1.386622, 43.07017], [4.161933, 1.388719, 27.317771], [4.157061, 1.385029, 35.102392], [4.156093, 1.385278, 42.892724], [1.383665, 4.154461, 27.495193], [1.386939, 4.158971, 35.281839], [1.384652, 4.157827, 43.068567], [4.155975, 4.159988, 27.316722], [4.158939, 4.157029, 35.102392], [4.15691, 4.157513, 42.89103], [5.423393, 5.541212, 21.555665], [5.416906, 5.5434, 29.352025], [5.416593, 5.543675, 37.139412], [5.418794, 5.542408, 44.928409], [2.8994, 2.772196, 29.352104], [2.899407, 2.771675, 37.139412], [2.895101, 2.773476, 44.928162], [-8e-05, -0.001447, 23.515613], [0.0, 0.0, 31.297522], [-0.000557, -0.000108, 39.086412], [2.777227, 2.770901, 23.516436], [2.772, 2.772, 31.297522], [2.771845, 2.77173, 39.086348], [2.765031, 2.772023, -0.003165], [0.000138, -0.000532, 27.406119], [0.0, 0.0, 35.192115], [-0.000915, -0.000271, 42.980614], [2.77315, 2.771289, 27.406282], [2.772, 2.772, 35.192115], [2.769812, 2.7719, 42.980406], [2.771244, 5.543109, 25.464084], [2.773665, 5.543743, 33.244819], [2.771949, 5.543795, 41.033295], [5.545653, 2.770966, 25.456746], [5.542335, 2.771743, 33.244819], [5.542083, 2.77172, 41.034515], [2.772569, -0.001218, 21.558415], [2.771411, -0.000515, 29.35252], [2.770335, 0.000257, 37.139412], [2.771792, -0.000158, 44.924197], [0.001042, 2.771602, 29.351445], [0.001665, 2.772257, 37.139412], [-0.002719, 2.771807, 44.931821]]}}, "run_times": ["r²SCAN relaxation of a strained layer in the DFT code, 4 runs (20 atoms): 28 to 101 s each on 16 vCPUs (AMD EPYC, Intel Xeon).", "r²SCAN bands and permittivity of a strained layer in the DFT code, 2 runs (20 atoms): 68 to 122 s each on 16 vCPUs (AMD EPYC, Intel Xeon).", "r²SCAN, HSE06, dielectric-dependent hybrid and spin–orbit levels of a strained layer in the DFT code, 2 runs (20 atoms): 123 to 150 s each on 16 vCPUs (AMD EPYC, Intel Xeon).", "r²SCAN relaxation of the superlattice (120 atoms): 204 s on 16 vCPUs (Intel Xeon)."]}